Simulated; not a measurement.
{"formula": "SrAg6In4", "space_group": "P-6", "property": "orbital make-up of the electronic states", "method": {"name": "r²SCAN, with Löwdin's projections of the states", "program": "our DFT code", "known_error": "In our tests on 61 crystals, our DFT code and VASP agreed within 0.05 eV on a centre and 1 point on a share nine times in ten, but another choice of orbitals often changes a share by 10 to 60% of itself, and typically moves a centre by 0.1 eV, or by 0.3 for an early metal's d and 0.7 for a metal's p."}, "notes": ["Our DFT code projects the states on free atoms' orbitals, made orthogonal by Löwdin's method, and our own script averages over energy, so counts and shares are approximate.", "A shell's centre is the mean energy of the middle 80% of its filled states, over all its element's atoms, and its marks are the means around their 10% and 90% points. Its count includes its share of the bonds, so a formally empty shell has one too.", "Energies are from the Fermi level, and states are counted down to −12 eV, or −17 for In 5s and In 5p. A shell may have gaps between its marks, so its centre is a mean and needn't be a level. Weight in a distant band can pull a mark far out, and the centre too.", "Densities of states are of both spins, and are converged to about 5%, except beside narrow peaks and in dips. Those at the Fermi level are averaged over about 0.1 eV, so beside a steep edge they take in its tail.", "The rest of the states lies in shells that aren't named, such as most elements' outer s, or in no orbital, as between the atoms. Most metals' empty p shells aren't projected on, so their neighbours' counts and shares take in part of that weight.", "The empty d shell of Sr is projected on for the shares, and not for the counts.", "The d shell of Sr is wide enough to take in part of the neighbours' states, so its weight at the Fermi level can be too high.", "These states are calculated without spin–orbit coupling, which would split In 5p."], "structure": {"cell": {"a": 7.768, "c": 4.665}, "sites": [["Sr", "1a", 0, 0, 0], ["Ag", "3j", 0.4882, 0.096, 0], ["Ag", "3k", 0.1404, 0.4213, 0.5], ["In", "1c", "1/3", "2/3", 0], ["In", "3k", 0.3961, 0.2668, 0.5]], "relaxed_in": "r²SCAN", "starting_structure": "a calculated one from the Alexandria database"}, "values": {"filled_shells": {"Ag 4d": {"electrons_per_atom": 9.8, "centre_eV": -5.13, "lower_mark_eV": -6.0, "upper_mark_eV": -4.1}, "In 5s": {"electrons_per_atom": 1.4, "centre_eV": -5.52, "lower_mark_eV": -8.2, "upper_mark_eV": -1.3}, "In 5p": {"electrons_per_atom": 2.5, "centre_eV": -2.77, "lower_mark_eV": -6.3, "upper_mark_eV": -0.4}}, "states_at_the_fermi_level_per_eV_per_atom": 0.4, "mean_states_per_eV_per_atom_in_ranges_from_the_fermi_level": {"−1.5 to 0 eV": 0.36, "−0.3 to 0 eV": 0.4, "0 to 0.3 eV": 0.37, "0 to 1.5 eV": 0.31}, "shares_at_the_fermi_level_percent": {"In 5p": 52, "Sr 4d": 16, "In 5s": 8, "Ag 4d": 8, "the rest": 16}, "states_at_the_fermi_level_per_eV_per_atom_of_its_element": {"Sr 4d": 0.69, "Ag 4d": 0.058, "In 5s": 0.093, "In 5p": 0.58}}, "ground_state": {"method": "r²SCAN", "program": "our DFT code", "energy_above_hull_meV_per_atom": 34, "magnetic_order": "none"}, "notes_on_the_results": {"notes": ["Within 1.5 eV of the Fermi level the density of states, per eV and atom and averaged over about 0.1 eV, is highest (0.41) at −0.05 eV. Within 1.5 eV of the Fermi level it is lowest (0.21) at +1.40 eV."]}, "run_times": {"this_property": ["Our DFT code, r²SCAN single point with density of states, 2 runs (11 atoms, 288 k-points, 1,400-point k-mesh for the density of states): 47 to 53 s each on 16 vCPUs (AMD EPYC).", "Of these, the runs added for the analysis of the shells (methods run: r²SCAN) used 13 vCPU-minutes.", "Of these, the runs added for the analysis of the Fermi level (methods run: r²SCAN) used 14 vCPU-minutes.", "A calculation may also rest on runs that weren't added for it."]}}